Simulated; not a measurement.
{"molecule": "Sb(NHMe)3", "what": "The cross section and rate for the ionisation of tris(methylamido)antimony by electrons, with its polarisability, in the gas", "formula": "C3H12N3Sb", "ligands": {"NHMe": "methylamido"}, "about": "Each species is calculated as one molecule in vacuum, in its lowest form found. Molecules are chosen to fill series, and some have never been made.", "series": ["The ions of M(NHMe)3, in the gas", "The ions of SbX3, in the gas", "The ions of SbH₃₋ₙ(NHMe)ₙ, in the gas", "The ions of SbMe₃₋ₙ(NHMe)ₙ, in the gas", "The ions of SbCl₃₋ₙ(NHMe)ₙ, in the gas"], "method": {"structure": "The lowest form found of the neutral, a singlet, from starts that the learned potential OrbMol-v2 proposed. It was relaxed in ωB97X-D3(BJ), in PySCF.", "cross_section": "The binary-encounter-Bethe (BEB) model of Kim and Rudd (Phys. Rev. A 50, 3954), a formula with no fitted constant, on the binding and kinetic energies of Hartree–Fock orbitals from PySCF 2.15.1. Those are in def2-TZVP. The level with the largest share (89%) of the orbital that ωB97X-D3(BJ)'s ion lacks is moved to ωB97M-V's vertical ionisation energy, as is any that lies above that, and the others keep Hartree–Fock's energies, which are often too deep. The rates depend strongly on those levels, so they're rougher than the peak. It's the total over all the ions that a collision gives, but leaves out excitation followed by autoionisation. Orbitals of like energies are listed together. Atoms beyond Ne have that basis uncontracted, and SBKJC core potentials, after Huo and Kim (Chem. Phys. Lett. 319, 576). Ionisation from those cores is left out.", "on_G₀W₀'s_levels": "The same sum, on ωB97X-D3(BJ)'s orbitals in that basis, with their binding energies from PySCF's G₀W₀ (density-fitted, by analytic continuation), and with no level moved. Each estimates a band of the photoelectron spectrum, without spin–orbit coupling, though beyond about 20 eV a real band often breaks up into satellites. Levels that DFT puts deeper than 40 eV only keep DFT's energies, and are marked so. A level's make-up is Löwdin's, in the free atoms' orbitals.", "dipole_and_polarisability": "ωB97M-V without its VV10 term, in PySCF, with all electrons in x2c-TZVPPall and diffuse functions. The polarisability is the electronic part alone, from the dipole in small static fields."}, "checks_against_measurements": ["On 13 measured peak cross sections of main-group molecules (etchants, CO2 and halides of Si, Ga, Ge and Sn), BEB on Hartree–Fock's levels is off by a mean of 1.54 Å² (20.6%), and it misses the limits that were set beforehand (20% in values, 50% in their differences, and 85% of those with the right sign). Its mean signed error is -9.8%, and its largest is 3.71 Å². Its differences between related molecules are 38% off, and 10 of the 11 that are clearly not zero have the right sign. On those 13, BEB on G₀W₀'s levels is off by 22.7%, and misses the limits too. On 7 more (alcohols, oxides of nitrogen and C2H2), which are too few to judge, the two are off by 12.5% and 20.6%, or 16.1% and 19.5% with a rough value for SiMe4.", "The rates, and the cross sections away from the peak, aren't checked.", "On 240 measured photoelectron bands up to 20 eV, of 50 small closed-shell molecules with no metal (matched in order), G₀W₀ is off by a mean of 0.24 eV (1.6%) and at most 1.0 eV, which passes the limit of 3% that was set beforehand. On 58 measured first bands of closed shells, many with heavy atoms, G₀W₀ is off by a mean of 0.15 eV (1.3%) and at most 0.5 eV, which passes the limit of 3% that was set beforehand. Radicals' aren't checked.", "On 16 measured polarisabilities (of hydrides, halides, three metallocenes and OsO4), ωB97M-V is off by a mean of 0.31 Å³ (3.6%), which passes the limit of 6% that was set beforehand, as do its trends. It had no case like this one, so this counts as unchecked."], "vertical_ionisation_energy_eV": {"ωB97M-V": 8.08, "PBE0-D3(BJ)": 7.76, "r²SCAN-D4": 7.5, "B2GP-PLYP-D3(BJ)": 8.07, "CCSD(T)": 8.14}, "Hartree–Fock_orbitals_[binding_eV,kinetic_eV,electrons]": [[8.9, 30.3, 2, "moved to the ionisation energy"], [9.5, 42.2, 2], [10.5, 39.1, 2], [11.0, 32.0, 2], [12.5, 37.1, 2], [13.1, 33.7, 2], [14.3, 28.4, 2], [14.6, 34.7, 2], [15.2, 33.1, 2], [15.6, 28.7, 4], [16.0, 27.5, 2], [16.7, 33.1, 4], [17.6, 29.4, 2], [19.5, 24.9, 2], [23.8, 38.1, 4], [24.4, 35.1, 2], [30.9, 47.5, 4], [31.7, 43.9, 2], [305.9, 436.0, 6], [422.5, 601.9, 6]], "BEB_cross_section_Å²": {"10 eV": 0.499, "12 eV": 1.45, "15 eV": 3.31, "20 eV": 7.48, "30 eV": 13.7, "50 eV": 18.8, "70 eV": 19.8, "100 eV": 19.2, "200 eV": 15.2, "500 eV": 8.85, "1000 eV": 5.34}, "its_peak": {"eV": 73, "Å²": 19.8}, "BEB_rate_coefficient_for_Maxwellian_electrons_m³_per_s": {"kT = 2 eV": {"value": 7.6e-16, "with_the_methods'_highest_and_lowest_ionisation_energies": [7.5e-16, 9.8e-16]}, "kT = 3 eV": {"value": 5e-15, "with_the_methods'_highest_and_lowest_ionisation_energies": [5e-15, 5.9e-15]}, "kT = 5 eV": {"value": 2.9e-14, "with_the_methods'_highest_and_lowest_ionisation_energies": [2.9e-14, 3.1e-14]}, "kT = 10 eV": {"value": 1.4e-13, "with_the_methods'_highest_and_lowest_ionisation_energies": [1.4e-13, 1.5e-13]}}, "on_G₀W₀'s_levels": {"G₀W₀_levels_[binding_eV,kinetic_eV,electrons,make-up]": [[8.3, 36.9, 2, "63% N 2p"], [8.5, 43.1, 2, "83% N 2p"], [9.4, 40.3, 2, "68% N 2p"], [10.2, 29.4, 2, "37% N 2p, 31% Sb 5p"], [11.6, 37.4, 2, "44% N 2p, 21% H 1s"], [12.2, 34.2, 2, "34% N 2p, 29% H 1s"], [13.5, 28.9, 2, "46% C 2p, 35% H 1s"], [13.7, 35.1, 2, "43% C 2p, 27% H 1s"], [14.1, 32.3, 2, "43% C 2p, 28% N 2p"], [14.5, 29.4, 4, "49% C 2p, 26% H 1s"], [14.8, 28.2, 2, "46% C 2p, 23% N 2p"], [15.5, 34.1, 4, "37% N 2p, 34% C 2p"], [16.2, 29.8, 2, "41% N 2p, 28% C 2p"], [17.8, 25.7, 2, "45% N 2p, 28% Sb 5s"], [21.2, 39.2, 4, "35% H 1s, 30% C 2s"], [21.7, 35.0, 2, "33% C 2s, 29% H 1s"], [26.4, 48.3, 4, "50% N 2s"], [27.1, 43.8, 2, "49% N 2s"], [279.9, 435.6, 6, "99% C 1s", "DFT's"], [391.4, 601.4, 6, "100% N 1s", "DFT's"]], "BEB_cross_section_Å²": {"10 eV": 0.649, "12 eV": 1.89, "15 eV": 4.26, "20 eV": 9.21, "30 eV": 16.1, "50 eV": 21.5, "70 eV": 22.4, "100 eV": 21.6, "200 eV": 16.8, "500 eV": 9.75, "1000 eV": 5.87}, "its_peak": {"eV": 70, "Å²": 22.4}, "BEB_rate_coefficient_for_Maxwellian_electrons_m³_per_s": {"kT = 2 eV": 9.7e-16, "kT = 3 eV": 6.4e-15, "kT = 5 eV": 3.6e-14, "kT = 10 eV": 1.7e-13}, "agreement": "Its first level, at 8.29 eV, is 2% above ωB97M-V's vertical ionisation energy. Its peak is 13% above that on Hartree–Fock's levels, and its rate at kT = 3 eV is 26% above theirs."}, "in_ωB97M-V": {"dipole_moment_D": 0.57, "mean_polarisability_Å³": 16.0}, "atoms_in_ωB97X-D3(BJ)_Å": "Sb 0.000 0.000 0.000; C -0.853 -2.763 0.915; N -0.671 -1.374 1.307; H 0.083 -3.355 0.921; H -1.264 -2.791 -0.106; H -1.578 -3.269 1.576; H -0.323 -1.265 2.249; C -2.843 -0.092 -0.924; N -1.480 -0.444 -1.306; H -3.568 -0.573 -1.603; H -3.056 0.995 -0.919; H -3.039 -0.477 0.089; H -1.251 -0.117 -2.236; C 2.670 -1.138 -0.808; N 1.273 -1.003 -1.191; H 3.301 -1.371 -1.683; H 3.033 -0.180 -0.399; H 2.858 -1.914 -0.040; H 0.878 -1.860 -1.559", "run_times": ["ωB97X-D3(BJ) relaxations of a neutral species, with its vibrations, and its single points in four functionals and with spin–orbit coupling, and its ions at that structure, its Hartree–Fock orbitals and its dipole in small fields, in PySCF (19 atoms): 884 s on 8 vCPUs (AMD EPYC).", "ωB97X-D3(BJ) single points of a neutral and its cation, with the neutral's Hartree–Fock orbitals and G0W0 levels, in PySCF (19 atoms): 125 s on 8 vCPUs (AMD EPYC)."]}